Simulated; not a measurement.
{"formula": "ScZr12Al3", "space_group": "P4/mmm", "property": "plasma frequency and Fermi velocity", "method": {"name": "r²SCAN", "program": "The DFT code and BoltzTraP2 26.3.1", "known_error": "In our tests on 28 metals, its plasma frequencies missed the measured ones by 13% in the median and were mostly too high, most of all in the magnets Fe and FeSn, at 1.7 and 2.6 times the measured."}, "notes": ["BoltzTraP2 interpolated the bands from 2673 irreducible k-points. The sums over the Fermi surface are at 300 K, without spin–orbit coupling. The plasma frequency is Drude's, unscreened. All electrons are taken to have one mean free path λ, which isn't calculated. Correlations that make electrons heavier are left out."], "structure": {"cell": {"a": 4.42, "c": 17.715}, "sites": [["Sc", "1a", 0, 0, 0], ["Zr", "1c", 0.5, 0.5, 0], ["Zr", "1d", 0.5, 0.5, 0.5], ["Zr", "2h", 0.5, 0.5, 0.2562], ["Zr", "4i", 0, 0.5, 0.1319], ["Zr", "4i", 0, 0.5, 0.3776], ["Al", "1b", 0, 0, 0.5], ["Al", "2g", 0, 0, 0.2541]], "relaxed_in": "r²SCAN", "starting_structure": "a calculated one from the Alexandria database"}, "values": {"plasma_frequency_eV": 2.73, "rms_fermi_velocity_1e5_m_per_s": 2.4, "resistivity_times_mean_free_path_1e-16_ohm_m2": 17.6, "lowest_plasma_frequency_eV": 2.31, "highest_plasma_frequency_eV": 2.92, "resistivity_times_mean_free_path_along_best_axis_1e-16_ohm_m2": 15.3, "resistivity_times_mean_free_path_along_worst_axis_1e-16_ohm_m2": 25.2}, "ground_state": {"method": "r²SCAN", "program": "dft", "energy_above_hull_meV_per_atom": 31, "magnetic_order": "none"}, "notes_on_the_results": {"notes": ["The plasma frequency is 2.92 eV in the ab plane and 2.31 along c, with a root mean square of 2.73. On their own k-mesh, these sums have 1.07 states per eV and atom at the Fermi level.", "The resistivity times λ is 15.3 × 10⁻¹⁶ Ω m² in the ab plane and 25.2 along c, with a harmonic mean of 17.6."]}, "run_times": {"this_property": ["r²SCAN single point with band energies, 13 runs (16 atoms, 243 k-points): from 15 s (bands at 40 k-points) to 65 s (bands at 1,012 k-points) on 16 vCPUs (AMD EPYC), summing to 7.8 min.", "BoltzTraP2, band interpolation and Boltzmann transport, 6 runs (16 atoms): from 3 s (14 bands, 180 irreducible k-points) to 59 s (14 bands, 2,673 irreducible k-points) on 4 vCPUs (AMD EPYC), summing to 88 s.", "Together these used 2.2 vCPU-hours."]}}